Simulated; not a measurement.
{"formula": "C17H6F4I2N2O", "space_group": "P-1", "property": "Bader charges", "method": {"name": "r²SCAN+rVV10, with Bader's analysis of the density", "program": "our DFT code", "known_error": "In our tests on over 100 crystals, our DFT code's and VASP's mean charges of an element differed by 0.01 e in the median, and by about 0.3 e at most, in perchlorates, where our DFT code's match a calculation with all the electrons."}, "notes": ["Sites are numbered by element in the order of the structure's list, and are given only where an element's atoms differ by 0.05 e or more.", "A Bader charge is not an oxidation state: in a salt it's usually smaller, and in an alloy it also counts how the atoms share the space.", "Our own script averages the atoms' charges, and gives any maximum of the density on a bond between two like atoms of a non-metal or metalloid to those atoms.", "The values leave out spin–orbit coupling."], "caution": "The crystal's structure or ground state is in some doubt; see the notes after the results.", "structure": {"cell": {"a": 4.947, "b": 12.34, "c": 14.075, "alpha": 108.39, "beta": 91.13, "gamma": 98.54}, "sites": [["C", "2i", 0.0323, 0.0157, 0.1764], ["C", "2i", 0.0338, 0.8401, 0.4427], ["C", "2i", 0.0367, 0.4881, 0.8335], ["C", "2i", 0.0993, 0.8002, 0.0651], ["C", "2i", 0.101, 0.6852, 0.9902], ["C", "2i", 0.1045, 0.3329, 0.0858], ["C", "2i", 0.1104, 0.7341, 0.5559], ["C", "2i", 0.1072, 0.1491, 0.9656], ["C", "2i", 0.1152, 0.3478, 0.4925], ["C", "2i", 0.1389, 0.4335, 0.1668], ["C", "2i", 0.1444, 0.039, 0.9092], ["C", "2i", 0.183, 0.8281, 0.5221], ["C", "2i", 0.1894, 0.2421, 0.6067], ["C", "2i", 0.229, 0.958, 0.2015], ["C", "2i", 0.2347, 0.5142, 0.9127], ["C", "2i", 0.2455, 0.2303, 0.0619], ["C", "2i", 0.2612, 0.3358, 0.5728], ["H", "2i", 0.0186, 0.1025, 0.2239], ["H", "2i", 0.0197, 0.4067, 0.7732], ["H", "2i", 0.2939, 0.4508, 0.2276], ["H", "2i", 0.3017, -0.0034, 0.9304], ["H", "2i", 0.3655, 0.9993, 0.2686], ["H", "2i", 0.3725, 0.4534, 0.9132], ["O", "2i", 0.4312, 0.2135, 0.1109], ["N", "2i", 0.265, 0.8507, 0.147], ["N", "2i", 0.2707, 0.6123, 0.9916], ["I", "2i", 0.3194, 0.7229, 0.6814], ["I", "2i", 0.4126, 0.222, 0.7263], ["F", "2i", 0.1094, 0.9332, 0.4145], ["F", "2i", 0.1989, 0.4378, 0.4614], ["F", "2i", 0.3979, 0.9094, 0.5658], ["F", "2i", 0.4778, 0.4165, 0.6166]], "relaxed_in": "r²SCAN+rVV10", "starting_structure": "a measured one from the Crystallography Open Database"}, "values": {"mean_charges_e": {"C": 0.31, "H": 0.09, "O": -1.18, "N": -1.29, "I": 0.29, "F": -0.68}, "charges_of_unlike_sites_e": {"C1": -0.01, "C2": 0.62, "C3": -0.02, "C4": 0.61, "C5": 0.63, "C6": -0.04, "C7": -0.17, "C8": -0.04, "C9": 0.63, "C10": -0.01, "C11": -0.01, "C12": 0.62, "C13": -0.17, "C14": 0.53, "C15": 0.52, "C16": 1.06, "C17": 0.6}, "mean_basin_volumes_Å3": {"C": 9.7, "H": 6.6, "O": 18.7, "N": 15.2, "I": 42.5, "F": 15.3}}, "ground_state": {"method": "r²SCAN+rVV10", "program": "our DFT code", "energy_above_hull_meV_per_atom": 361, "magnetic_order": "none"}, "notes_on_the_results": {"notes": ["The remaining notes are on the crystal's structure and ground state.", "Its volume ends 7% smaller than in the measured structure from which it began. The calculation leaves out thermal and zero-point expansion.", "In our tests on crystals of molecules, so narrow a gap in r²SCAN+rVV10 was typically 25 to 40% narrower than HSE06's, which may itself be too narrow."]}, "run_times": {"this_property": ["Our DFT code, r²SCAN+rVV10 single point with Bader charges (64 atoms, 60 k-points): 1.7 min on 16 vCPUs (Intel Xeon)."]}}